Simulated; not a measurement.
{"property": "adsorption energy", "adsorbate": "H2O", "adsorbate_name": "water", "adsorbate_formula": "H2O", "surface": "bare amorphous HfO₂", "series": ["Adsorption of the hydrides of C, N, O and F on bare amorphous HfO₂, changing the element", "Adsorption of water and the alcohols, ROH, on bare amorphous HfO₂, changing the group R", "Adsorption of OHx on bare amorphous HfO₂, changing the number of H", "Adsorption of oxidants on bare amorphous HfO₂, changing the oxidant", "Adsorption of H2O on bare HfO₂, changing its form and face", "Adsorption of H2O on amorphous HfO₂, changing how the surface is ended"], "definition": "The energy of the slab with one adsorbate, less those of the relaxed clean slab and the free adsorbate, so that a negative one means binding. It has no zero-point, thermal or spin–orbit term.", "method": "Plane-wave PAW DFT, with a dipole correction and Gaussian smearing of 0.01 eV, extrapolated to none. r²SCAN+rVV10 relaxed the slabs at a cutoff of 570 eV with the Γ point. rev-vdW-DF2, RPBE-D3, HSE06-D3 and ωB97M-V are self-consistent single points on those structures, at 510 eV (570 for ωB97M-V). D3 is the dftd3 library's, with zero damping for RPBE and Becke–Johnson damping for HSE06. The free adsorbate is in a box, at Γ. The DFT code's cutoffs are the middle of a smooth edge, and its single points have its search for lower electronic states. The slab's runs have no spin, and that with the adsorbate was tested for a magnetic state.", "slab": "The slab was cut from a glass that the learned potential PET-MAD-S 1.6 quenched from the melt, and that r²SCAN+rVV10 relaxed to zero stress. Its lower part is held, and carries three split water molecules. That potential placed the water, and annealed the slab, and r²SCAN+rVV10 then chose among several forms. Its cell has 59 O, 28 Hf and 6 H, and one adsorbate on one side, which is 0.84 per nm².", "search": "The learned potential PET-MAD with D3 proposed poses from 80 starts and 24 further moves, and a second search proposed other sites for a product. DFT took a few steps in 11 trials, and went on to relax 5. The search was for the whole molecule, and didn't look for its reactions, whose products may lie much lower. Starts were put in contact, so a barrier may lie between the gas and a structure here.", "known_errors": "Against 25 measured energies of small molecules on bare MgO, TiO₂ and ZnO, r²SCAN+rVV10 passed our check. It missed them by 0.12 eV on average (20% of their mean), always binding too strongly, and changes between like cases by 0.08 eV (23%). The other methods' errors in the energies were 9% in rev-vdW-DF2, 17% in RPBE-D3, 24% in HSE06-D3 and 19% in ωB97M-V. None of those faces was a glass, so this case counts as unchecked. In 76 adsorptions of molecules on silicon and, less often, its oxide and nitride, mostly weak ones, the mean differences from our values corrected to CCSD(T) were 8% (0.05 eV) for r²SCAN+rVV10, 10% for rev-vdW-DF2, 12% for ωB97M-V, 15% for RPBE-D3 and 17% for HSE06-D3. In 70 random cases, two searches that were at least as thorough as this one differed by over 0.05 eV in five (by up to 1.2 eV, or about 50%), and in a sixth only one of them found a minimum with the molecule whole. So a lower structure is missed in a few per cent or more. In 25 cases, 1.3 to 2 times the area moved the energy by 0.02 eV on average (1%), and 0.19 at most. In 27 cases on nine crystalline faces, a slab half as thick again moved it by 0.01 eV on average (1%) and 0.08 at most, but on rutile TiO₂(110) the thickness moved it by up to 0.3 eV (12%). ", "notes": ["This is one patch of 1.2 nm² of one glass, whose sites differ from each other and from other patches'."], "adsorption_energy_eV": {"r²SCAN+rVV10": -1.79, "rev-vdW-DF2": -1.58, "RPBE-D3": -1.4, "HSE06-D3": -1.7, "ωB97M-V": -1.73}, "agreement": "The 5 functionals agree on the sign. They span 0.39 eV, or 22% of r²SCAN+rVV10's value.", "lower_product_from_another_start": {"about": "So in r²SCAN+rVV10 the whole adsorbate is at best metastable. The barrier to this wasn't calculated and may be high, and other products may lie lower.", "binding": "It is split into OH (bonded to the surface's Hf) and H (bonded to the surface's O). Within the adsorbate 1 O–H bond opened.", "energy_from_the_same_zero_eV": {"r²SCAN+rVV10": -1.89, "rev-vdW-DF2": -1.66, "RPBE-D3": -1.48, "HSE06-D3": -1.82, "ωB97M-V": -1.86}}, "log10_of_the_desorption_rate_per_s": {"about": "Only an estimate, which takes the binding energy for the barrier. Its prefactor of 1e15 per second is assumed, and could be off by two or three powers of ten. Each 0.1 eV of error in the energy is about another, and r²SCAN+rVV10 mostly binds too strongly, so the true rate is probably higher, and may lie outside the range. A reaction may come first.", "150 °C": {"r²SCAN+rVV10": -6, "range_over_the_functionals": [-6, -2]}, "300 °C": {"r²SCAN+rVV10": -1, "range_over_the_functionals": [-1, 3]}}, "in_r²SCAN+rVV10": {"geometry": {"about": "A bond here is a distance within 0.4 Å of the sum of two covalent radii, or 0.3 Å with H.", "binding": "Its O is bonded to 1 Hf of the surface. It donates 2 hydrogen bonds.", "bonds_to_the_surface": {"adsorbate O (which had bonds to 2 H) to surface Hf (which had bonds to 6 O)": {"ang": [2.19], "bond_index_ICOBI": [0.45]}}, "hydrogen_bonds_ang": [{"adsorbate O–H···O": 1.52}, {"adsorbate O–H···O": 2.12}], "height_of_its_lowest_O_over_the_outermost_O_ang": -0.01, "its_most_changed_bonds_free_and_adsorbed_ang": {"O–H": [[0.96, 1.036], [0.96, 0.98]]}, "angles_free_and_adsorbed_deg": {"at its bonded O": [[104.4], [102.0]]}, "largest_move_in_the_slab_but_for_H_ang": {"O": 0.26}, "shortest_distance_to_its_periodic_images_ang": 9.71}, "parts_of_the_energy_eV": {"straining_the_slab": 0.34, "straining_the_adsorbate": 0.13, "joining_the_two_in_those_shapes": -2.26}, "rVV10's_term_within_the_whole_eV": -0.14, "bader_charges_e": {"net_on_the_adsorbate's_atoms": 0.0, "at_its_closest_bonds_before_and_after": {"adsorbate O (which had bonds to 2 H)": [-1.14, -1.27], "surface Hf (which had bonds to 6 O)": [2.65, 2.69]}}, "dipole_of_the_free_adsorbate_debye": 1.84, "shift_of_the_vacuum_level_on_adsorption_eV": -0.09, "vibrations": {"about": "Harmonic and unscaled. The slab is fixed. Modes against the surface are rough, and those under 100 cm⁻¹ aren't listed.", "free_per_cm": [3914, 3808, 1639], "adsorbed_per_cm": [3519, 2459, 1671, 1022, 836, 620, 404, 241, 165], "change_of_zero_point_energy_on_adsorption_eV": 0.1}, "other_relaxed_structures": [{"binding": "Its O is bonded to 1 Hf of the surface. It donates 1 hydrogen bond.", "closest_bonds": ["adsorbate O (which had bonds to 2 H) to surface Hf (which had bonds to 5 O), 2.22 Å"], "energy_from_the_same_zero_eV": -1.76}], "structure": {"about": "In Å, from the slab's nearest atom, with z along the outward normal.", "cell_ang": [[11.045, 0.0, 0.0], [-0.301, 10.819, 0.0], [0.0, 0.0, 28.0]], "adsorbate": ["O -2.49 -0.26 -0.01", "H -2.50 -1.24 0.02", "H -1.50 -0.04 0.21"], "nearest_atoms_of_the_slab": ["O 0.00 0.00 0.00", "O -1.33 -2.91 -0.57", "Hf -2.82 0.27 -2.11", "O -3.17 -1.75 -2.20", "Hf 0.31 -1.79 -0.95", "O -0.91 0.05 -2.57", "Hf 0.43 1.33 -1.43", "O -3.74 2.04 -1.46", "O -1.17 2.54 -1.59", "Hf -2.03 -3.57 -2.33", "O -4.76 0.16 -3.04", "O -0.19 -2.67 -2.72", "O 1.62 -0.44 -2.04"]}}, "orbital_levels_from_the_vacuum_eV": {"about": "A thin slab's edges differ from a thick crystal's, and may be those of either face. An empty level within 1.2 eV of the vacuum is left out.", "r²SCAN+rVV10": {"clean_slab_over_the_whole_zone": {"highest_filled": -7.07, "lowest_empty": -2.8}, "free_adsorbate": {"highest_filled": -7.59}, "with_the_adsorbate_on_the_mesh": {"highest_filled": -7.04, "lowest_empty": -2.74, "shares_of_those_on_the_adsorbate": [0.0, 0.0]}}, "HSE06": {"clean_slab_over_the_whole_zone": {"highest_filled": -7.76, "lowest_empty": -2.43}, "free_adsorbate": {"highest_filled": -8.68}, "with_the_adsorbate_on_the_mesh": {"highest_filled": -7.75, "lowest_empty": -2.37, "shares_of_those_on_the_adsorbate": [0.0, 0.0]}}}, "runs_below": "They are those on the slab with its adsorbate, and any that ran out of memory. The references' had like inputs, and are left out with their warnings. The first steps were stopped after six on purpose, which the DFT code can call a failure.", "run_times": ["search for poses with the learned potential PET-MAD-S 1.6.0 and D3 (96 atoms): 1,341 s on 16 vCPUs (AMD EPYC).", "r²SCAN+rVV10 first steps from several poses in the DFT code, 4 runs (96 atoms): 105 to 417 s each on 8 vCPUs (AMD EPYC).", "r²SCAN+rVV10 relaxation, 5 runs (96 atoms): 118 to 182 s each on 8 vCPUs (AMD EPYC, Intel Xeon).", "relaxations with a learned potential, and not DFT (96 atoms): 17 s on one shared H100.", "r²SCAN+rVV10 forces at displaced structures, for vibrations, in the DFT code (96 atoms): 513 s on 8 vCPUs (AMD EPYC).", "r²SCAN+rVV10 single point, 3 runs (96 atoms): 226 to 456 s each on 8 vCPUs (AMD EPYC).", "rev-vdW-DF2 and RPBE single points, 2 runs (96 atoms): 50 to 70 s each on 8 vCPUs (AMD EPYC).", "HSE06 single point, 2 runs (96 atoms): 13 to 14 s each on one H200.", "ωB97M-V single point, 2 runs (96 atoms): 26 to 29 s each on one H200."]}